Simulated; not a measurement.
{"formula": "K2PtO2", "space_group": "Cmc2_1", "property": "spin–orbit splittings at the band edges", "method": {"name": "r²SCAN with spin–orbit coupling", "program": "dft", "known_error": "In our tests on 11 semiconductors with no atom heavier than tellurium, r²SCAN's split-off energies were typically 5% under the measured ones (in Carrier and Wei, arXiv:cond-mat/0403409), while its gaps are usually too narrow, and its spin splittings have had only one test against measurement (Sakano et al., arXiv:1205.3005)."}, "notes": ["The bands, and so the gap, were made self-consistent with spin–orbit coupling, with no atom moved.", "Coordinates of k are in the reciprocal axes of the conventional cell.", "The remaining notes are on the crystal's structure and ground state.", "In our tests on compounds of Rh, Ir, Pd, Pt or Au with oxygen or a halogen, the gap in r²SCAN was typically 30 to 50% narrower than HSE06's, which may itself be too wide."], "structure": {"cell": {"a": 3.191, "b": 11.028, "c": 9.519}, "sites": [["K", "4a", 0, 0.1063, 0], ["K", "4a", 0, 0.3501, 0.1777], ["Pt", "4a", 0, 0.3804, 0.8425], ["O", "4a", 0, 0.0255, 0.2599], ["O", "4a", 0, 0.2108, 0.4313]], "relaxed_in": "r²SCAN", "starting_structure": "a calculated one from the Open Quantum Materials Database"}, "values": {"r²SCAN_gap_without_the_coupling_eV": 2.18, "r²SCAN_gap_with_the_coupling_eV": 2.17, "valence_top_at": "near k = (0.49, 0, 0)", "conduction_bottom_at": "near k = (0.29, 0, 0)", "valence_spin_splitting_meV": 19, "conduction_spin_splitting_meV": 27}, "ground_state": {"method": "r²SCAN", "program": "dft", "energy_above_hull_meV_per_atom": 0, "magnetic_order": "none"}, "notes_on_the_results": {"notes": ["Without the coupling, neither edge is a threefold level that lies clear of the other bands, so no split-off energy is given.", "Spins at the valence edge: the band's two branches lie 19 meV apart, with their spins along [0 1 0]. The edge is a valley away from the k-points at which time reversal makes them meet, so it has no linear coefficient. Of such points the band comes nearest to the edge at the zone-boundary point k = (0.5, 0.5, 0), 8.8 meV lower, near which its branches part by 2αk, with α of 0.07 eV Å along [3 −1 0], under 0.05 along [0 0 1], and next to nothing at right angles to both.", "Spins at the conduction edge: the band's two branches lie 27 meV apart, with their spins along [0 1 0]. The edge is a valley away from the k-points at which time reversal makes them meet, so it has no linear coefficient."]}, "run_times": {"this_property": ["r²SCAN+SOC single point with band energies (10 atoms, 80 k-points, with a search for the band edges over many further k-points): 28 s on 16 vCPUs (Intel Xeon)."]}}